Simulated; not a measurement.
{"series": "The ions of NiF₂₋ₙ(dmamp)ₙ, in the gas", "what_changes": "the number of F ligands that dmamp replaces, n", "about": "These values are gathered from the members' own records, and the series may have further members that aren't given here. A pair of members is compared in the methods that have both. The methods disagree on it if two put it in opposite orders, each by more than any stated margin, and it's otherwise too close to tell if one is within that margin. Signs are counted likewise. A percentage is null where the mean size is within the margin. Agreement between methods doesn't show that they're right.", "quantities": [{"quantity": "the vertical ionisation energy, in eV", "methods_and_checks": ["Single points in PySCF, in a triple-zeta basis with diffuse functions (quadruple zeta for CCSD(T)), on ωB97X-D3(BJ) structures, with a shared spin–orbit shift and, unless the value is vertical, zero-point energy. A member may never have been made. The check that follows covers only the members that are marked as within it. On 24 measured vertical ionisation energies of transition metals' compounds (d⁰ and d¹⁰ halides and oxides, metallocenes and two carbonyls), ωB97M-V is off by a mean of 0.22 eV (2.3%), which passes the limit of 5% that was set beforehand, as do its trends."], "members": [{"member": "NiF2", "ωB97M-V": 12.5, "PBE0-D3(BJ)": 12.18, "r²SCAN-D4": 11.78, "B2GP-PLYP-D3(BJ)": 12.56, "CCSD(T)": 12.51}, {"member": "NiF(dmamp)", "note": "In ωB97M-V, NiF(dmamp)⁺ at the neutral's structure is a mixture of spins (⟨S²⟩ is 1.03, against 0.75 for a pure doublet), and no energy is corrected for that. In B2GP-PLYP-D3(BJ), NiF(dmamp)⁺ at the neutral's structure slid away from the electronic state that it started in.", "ωB97M-V": 8.92, "PBE0-D3(BJ)": 8.62, "r²SCAN-D4": 8.03, "B2GP-PLYP-D3(BJ)": 9.25}, {"member": "Ni(dmamp)2", "note": "In the reference determinant of B2GP-PLYP-D3(BJ), Ni(dmamp)2⁺ at the neutral's structure is a mixture of spins (⟨S²⟩ is 1.04, against 0.75 for a pure doublet), which makes B2GP-PLYP-D3(BJ) less sure.", "ωB97M-V": 6.7, "PBE0-D3(BJ)": 6.33, "r²SCAN-D4": 5.91, "B2GP-PLYP-D3(BJ)": 6.65}], "agreement": {"margin": 0.05, "all methods": {"on_each_member's_sign": {"agree": 3, "disagree": 0}, "on_each_pair's_order": {"agree": 3, "disagree": 0}}, "PBE0-D3(BJ) against ωB97M-V": {"on_each_member's_sign": {"agree": 3, "disagree": 0}, "on_each_pair's_order": {"agree": 3, "disagree": 0}, "mean_difference": -0.33, "mean_absolute_difference_as_percent_of_the_mean_size": 3.5, "mean_absolute_difference_in_changes_between_members_as_percent_of_their_mean_size": 1.2}, "r²SCAN-D4 against ωB97M-V": {"on_each_member's_sign": {"agree": 3, "disagree": 0}, "on_each_pair's_order": {"agree": 3, "disagree": 0}, "mean_difference": -0.8, "mean_absolute_difference_as_percent_of_the_mean_size": 8.5, "mean_absolute_difference_in_changes_between_members_as_percent_of_their_mean_size": 2.9}, "B2GP-PLYP-D3(BJ) against ωB97M-V": {"on_each_member's_sign": {"agree": 3, "disagree": 0}, "on_each_pair's_order": {"agree": 3, "disagree": 0}, "mean_difference": 0.113, "mean_absolute_difference_as_percent_of_the_mean_size": 1.6, "mean_absolute_difference_in_changes_between_members_as_percent_of_their_mean_size": 6.6}}}, {"quantity": "the adiabatic ionisation energy, in eV", "methods_and_checks": ["Single points in PySCF, in a triple-zeta basis with diffuse functions (quadruple zeta for CCSD(T)), on ωB97X-D3(BJ) structures, with a shared spin–orbit shift and, unless the value is vertical, zero-point energy. A member may never have been made. Each ion has the lowest form that any start reached. Other isomers weren't searched for, and may lie lower. The check that follows covers only the members that are marked as within it. On 23 measured adiabatic ionisation energies of transition metals' compounds (small oxides, carbonyls, Cp compounds and three monofluorides), ωB97M-V is off by a mean of 0.22 eV (2.9%), which passes the limit of 5% that was set beforehand, as do its trends."], "members": [{"member": "NiF2", "ωB97M-V": 12.28, "PBE0-D3(BJ)": 11.97, "r²SCAN-D4": 11.67, "B2GP-PLYP-D3(BJ)": 12.34, "CCSD(T)": 12.28}, {"member": "NiF(dmamp)", "note": "In the reference determinant of B2GP-PLYP-D3(BJ), NiF(dmamp)⁺ is a mixture of spins (⟨S²⟩ is 1.44, against 0.75 for a pure doublet), which makes B2GP-PLYP-D3(BJ) less sure.", "ωB97M-V": 8.38, "PBE0-D3(BJ)": 8.16, "r²SCAN-D4": 7.62, "B2GP-PLYP-D3(BJ)": 8.9}, {"member": "Ni(dmamp)2", "ωB97M-V": 6.38, "PBE0-D3(BJ)": 6.03, "r²SCAN-D4": 5.64, "B2GP-PLYP-D3(BJ)": 6.2}], "agreement": {"margin": 0.05, "all methods": {"on_each_member's_sign": {"agree": 3, "disagree": 0}, "on_each_pair's_order": {"agree": 3, "disagree": 0}}, "PBE0-D3(BJ) against ωB97M-V": {"on_each_member's_sign": {"agree": 3, "disagree": 0}, "on_each_pair's_order": {"agree": 3, "disagree": 0}, "mean_difference": -0.293, "mean_absolute_difference_as_percent_of_the_mean_size": 3.3, "mean_absolute_difference_in_changes_between_members_as_percent_of_their_mean_size": 2.2}, "r²SCAN-D4 against ωB97M-V": {"on_each_member's_sign": {"agree": 3, "disagree": 0}, "on_each_pair's_order": {"agree": 3, "disagree": 0}, "mean_difference": -0.703, "mean_absolute_difference_as_percent_of_the_mean_size": 7.8, "mean_absolute_difference_in_changes_between_members_as_percent_of_their_mean_size": 2.5}, "B2GP-PLYP-D3(BJ) against ωB97M-V": {"on_each_member's_sign": {"agree": 3, "disagree": 0}, "on_each_pair's_order": {"agree": 3, "disagree": 0}, "mean_difference": 0.133, "mean_absolute_difference_as_percent_of_the_mean_size": 2.8, "mean_absolute_difference_in_changes_between_members_as_percent_of_their_mean_size": 11.9}}}, {"quantity": "the adiabatic electron affinity, in eV", "methods_and_checks": ["Single points in PySCF, in a triple-zeta basis with diffuse functions (quadruple zeta for CCSD(T)), on ωB97X-D3(BJ) structures, with a shared spin–orbit shift and, unless the value is vertical, zero-point energy. A member may never have been made. Each ion has the lowest form that any start reached. Other isomers weren't searched for, and may lie lower. The check that follows covers only the members that are marked as within it. On 36 measured adiabatic electron affinities of transition metals' compounds (mostly oxides and carbonyls, with only two halides), ωB97M-V is off by a mean of 0.20 eV (9.8%), which passes the limit of 12% that was set beforehand, as do its trends."], "members": [{"member": "NiF2", "note": "In the reference determinant of B2GP-PLYP-D3(BJ), NiF2⁻ is a mixture of spins (⟨S²⟩ is 1.19, against 0.75 for a pure doublet), which makes B2GP-PLYP-D3(BJ) less sure.", "ωB97M-V": 2.22, "PBE0-D3(BJ)": 2.14, "r²SCAN-D4": 2.08, "B2GP-PLYP-D3(BJ)": 2.16, "CCSD(T)": 2.22}, {"member": "NiF(dmamp)", "note": "In the reference determinant of B2GP-PLYP-D3(BJ), NiF(dmamp)⁻ is a mixture of spins (⟨S²⟩ is 1.40, against 0.75 for a pure doublet), which makes B2GP-PLYP-D3(BJ) less sure. In B2GP-PLYP-D3(BJ), NiF(dmamp)⁻ slid away from the electronic state that it started in.", "ωB97M-V": 0.83, "PBE0-D3(BJ)": 0.69, "r²SCAN-D4": 0.68, "B2GP-PLYP-D3(BJ)": 0.3}, {"member": "Ni(dmamp)2", "ωB97M-V": 0.19, "PBE0-D3(BJ)": 0.2, "r²SCAN-D4": 0.06, "B2GP-PLYP-D3(BJ)": 0.54}], "agreement": {"margin": 0.05, "all methods": {"on_each_member's_sign": {"agree": 3, "disagree": 0}, "on_each_pair's_order": {"agree": 2, "disagree": 1}}, "PBE0-D3(BJ) against ωB97M-V": {"on_each_member's_sign": {"agree": 3, "disagree": 0}, "on_each_pair's_order": {"agree": 3, "disagree": 0}, "mean_difference": -0.07, "mean_absolute_difference_as_percent_of_the_mean_size": 7.1, "mean_absolute_difference_in_changes_between_members_as_percent_of_their_mean_size": 7.4}, "r²SCAN-D4 against ωB97M-V": {"on_each_member's_sign": {"agree": 3, "disagree": 0}, "on_each_pair's_order": {"agree": 3, "disagree": 0}, "mean_difference": -0.14, "mean_absolute_difference_as_percent_of_the_mean_size": 13.0, "mean_absolute_difference_in_changes_between_members_as_percent_of_their_mean_size": 1.0}, "B2GP-PLYP-D3(BJ) against ωB97M-V": {"on_each_member's_sign": {"agree": 3, "disagree": 0}, "on_each_pair's_order": {"agree": 2, "disagree": 1}, "mean_difference": -0.08, "mean_absolute_difference_as_percent_of_the_mean_size": 29.0, "mean_absolute_difference_in_changes_between_members_as_percent_of_their_mean_size": 43.3}}}, {"quantity": "the peak of the total cross section for ionisation by electrons, in Å²", "methods_and_checks": ["The binary-encounter-Bethe (BEB) model, on PySCF's Hartree–Fock orbitals with its threshold moved to DFT's ionisation energy, or on G₀W₀'s levels from ωB97X-D3(BJ). Both have core potentials beyond Ne. On 1 measured peak cross section of a transition metal's compound, BEB on Hartree–Fock's levels is off by 0.30 Å² (2.0%), but that is too few to judge."], "members": [{"member": "NiF2", "BEB on Hartree–Fock's levels": 4.67, "BEB on G₀W₀'s levels": 5.67}, {"member": "NiF(dmamp)", "BEB on Hartree–Fock's levels": 20.9, "BEB on G₀W₀'s levels": 24.6}, {"member": "Ni(dmamp)2", "BEB on Hartree–Fock's levels": 39.5, "BEB on G₀W₀'s levels": 48.5}], "agreement": {"BEB on G₀W₀'s levels against BEB on Hartree–Fock's levels": {"on_each_member's_sign": {"agree": 3, "disagree": 0}, "on_each_pair's_order": {"agree": 3, "disagree": 0}, "mean_difference": 4.57, "mean_absolute_difference_as_percent_of_the_mean_size": 21.1, "mean_absolute_difference_in_changes_between_members_as_percent_of_their_mean_size": 23.0}}}, {"quantity": "the mean static electronic polarisability, in Å³", "methods_and_checks": ["ωB97M-V without its VV10 term, in PySCF, with all electrons in x2c-TZVPPall and diffuse functions. The polarisability is the electronic part alone, from the dipole in small static fields. The check that follows covers only the members that are marked as within it. On 16 measured polarisabilities (of hydrides, halides, three metallocenes and OsO4), ωB97M-V is off by a mean of 0.31 Å³ (3.6%), which passes the limit of 6% that was set beforehand, as do its trends."], "members": [{"member": "NiF2", "ωB97M-V": 3.47}, {"member": "NiF(dmamp)", "ωB97M-V": 16.2}, {"member": "Ni(dmamp)2", "ωB97M-V": 29.0}]}]}